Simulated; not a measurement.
{"formula": "Li2Fe2Br7", "space_group": "Pc", "property": "magnetic ground state among collinear orders", "method": {"name": "r²SCAN+U+rVV10 (U = 2.5 eV on Fe)", "program": "dft", "known_error": "On oxides and halides with a U in our tests, it told rightly whether a magnet has a net moment or is an antiferromagnet in 158 of 184, missed measured ordered moments by 0.3 μB on average, and gave an order to 10 of 11 that really have none. Its competing phases and elements may have used any of our builds. Put on one zero, their energies agreed within 0.13 meV per atom in nine of ten, but about one magnetic run in fifty ended in another state."}, "notes": ["The moments are spins alone, and a site's is that within a sphere whose radius is about 0.4 of its atom's shortest bond.", "A label such as Fe1 counts that element's sites, in the structure's order.", "In our tests on five chlorides and bromides, the gap in r²SCAN with a U was up to 1.5 eV too narrow.", "With a U, an order of the d orbitals can distort a crystal far more than it really does."], "caution": "Some of these results are doubtful; see the notes after them.", "structure": {"cell": {"a": 6.948, "b": 14.695, "c": 6.615, "beta": 110.52}, "sites": [["Li", "2a", 0, 0.1363, 0], ["Li", "2a", 0.4118, 0.3239, 0.774], ["Fe", "2a", 0.6062, 0.1581, 0.3628], ["Fe", "2a", 0.993, 0.4248, 0.0722], ["Br", "2a", 0.1433, 0.2906, 0.9596], ["Br", "2a", 0.1443, 0.4338, 0.479], ["Br", "2a", 0.3031, 0.08, 0.3413], ["Br", "2a", 0.6149, 0.3035, 0.5032], ["Br", "2a", 0.6354, 0.4385, 0.0127], ["Br", "2a", 0.6357, 0.1643, 0.0134], ["Br", "2a", 0.8915, 0.0761, 0.5992]], "relaxed_in": "r²SCAN+U+rVV10 (U = 2.5 eV on Fe)", "starting_structure": "a calculated one from the Alexandria database"}, "values": {"magnetic_order": "antiferromagnetic", "kind_of_order_is_decided_in_this_method": true, "net_moment_μB_per_formula_unit": 0.0, "site_moments_μB": {"Fe1": [3.88, -3.88], "Fe2": [3.52, -3.52], "Br6": [0.11, -0.11], "Br5": [0.05, -0.05], "Br7": [0.12, -0.12], "Br4": [0.16, -0.16], "Br3": [0.12, -0.12]}}, "ground_state": {"method": "r²SCAN+U+rVV10", "program": "dft", "energy_above_hull_meV_per_atom": 74}, "notes_on_the_results": {"notes": ["By their coarse meshes of k-points, the list's energies can be several meV off.", "The runs in the list of orders had another structure, spin state or filling of the orbitals than the ground state, so their energies don't measure the coupling of its spins.", "The crystal's relaxation moved far from the starting structure.", "The crystal's relaxation began in space group P2_1/c with 22 atoms in the primitive cell, and didn't keep that symmetry.", "Spins are opposed in all of the Fe2–Fe2 pairs at 3.98 Å and in none of the Fe1–Fe2 pairs at 5.47 Å. The spins form (010) layers 2.2 to 4.6 Å apart, two up and two down.", "This is the lowest state found from 26 collinear starts. The list's distances and energies, per Fe, are from rougher runs with fewer k-points, on one structure from earlier in the search, far from the final one. With the two compared states relaxed and with the full k-points, this state lies 6.8 meV per Fe below parallel spins. The order that is lowest in the list ends 181 meV per Fe above this one. It seems to lack the change of structure that this one has. So that difference may be no coupling of the spins, and the pattern of the opposed spins is in doubt. The list leaves out further states, from +42 up.", "Parallel spins gain 180 meV per Fe by a distortion that changes the crystal's symmetry, to which an opposed order led, and the comparison allows for that.", "The electrons with a U may settle in several states, and this is the lowest that a search found in this cell. The orbitals with a U have less symmetry than the starting structure, and the atoms were free to follow."]}}